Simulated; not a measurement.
{"formula": "V7O13", "space_group": "P-1", "property": "surface energy and work function", "of": {"face": "(0 0 1)", "terminations": ["O, with O at 0.39 Å and 2 V at 0.55 Å beneath it as cut", "O, with V2O at 0.47 Å, O at 0.76 Å and O at 1.14 Å beneath it as cut"]}, "method": {"name": "r²SCAN on a slab", "program": "dft", "known_error": "In our r²SCAN tests on four faces of Fe and Ni, work functions were 0.25 to 1.0 eV too low, and Fe's mean surface energy matched measurement; other magnets' are untested."}, "notes": ["The slab was started in the crystal's magnetic order, and no other was tried at the face.", "The surface stress is rough: in our test on one face of a metal, it went from 0.8 to 1.9 N/m with the mesh and the thickness.", "The moments are sizes, for each element's outermost atoms, however deep those lie. Each is within a sphere whose radius is about 0.4 of its atom's shortest bond, so a change in that bond at the face changes the value by that alone.", "The cut breaks 16.7 V–O (1.83 to 1.99 Å) bonds per nm², for the two new faces together.", "The slab's two sides differ, so its energy and stress are their means, and any pair of numbers is in the order of the terminations.", "The slab's atoms weren't shaken in DFT, so any distortion that orders the orbitals at the face may have been missed. In our tests with a U on six faces whose ions have a choice of orbitals, shaking lowered two surface energies, by 12 and 23%.", "The slab is bare and stoichiometric. A learned potential (PET-OMat) chose its cut and starting positions, from which r²SCAN relaxed it, with its middle held. A reconstruction may have been missed, and no other thickness was tried.", "The remaining notes are on the crystal's structure and ground state.", "Without a U, r²SCAN can turn an insulating oxide or halide with moments into a metal.", "r²SCAN can give a metal moments that are too large, or that the real one lacks, and can choose the wrong order."], "caution": "Some of these results are doubtful; see the notes after them.", "values": {"mean_surface_energy_J_per_m2": 1.17, "work_function_eV": [4.79, 4.64], "mean_tensile_surface_stress_averaged_over_directions_N_per_m": 0.0, "outer_atoms_move_out_from_slab_middle_A": [{"O": 0.19}, {"O": 0.2}], "moment_within_spheres_of_topmost_atoms_μB": [{"V": {"least": 0.41, "greatest": 1.29}}, {"V": {"least": 0.82, "greatest": 1.32}}], "their_moment_within_spheres_in_the_crystal_μB": [{"V": 1.14}, {"V": 1.07}]}, "structure": {"cell": {"a": 5.431, "b": 6.991, "c": 11.125, "alpha": 84.04, "beta": 89, "gamma": 70.88}, "sites": [["V", "1a", 0, 0, 0], ["V", "1c", 0, 0.5, 0], ["V", "2i", 0.2034, 0.2858, 0.5579], ["V", "2i", 0.2068, 0.7858, 0.5537], ["V", "2i", 0.2133, 0.9847, 0.2928], ["V", "2i", 0.2218, 0.4755, 0.289], ["V", "2i", 0.3879, 0.2644, 0.8582], ["V", "2i", 0.3883, 0.7652, 0.8515], ["O", "2i", 0.0273, 0.4269, 0.8309], ["O", "2i", 0.0509, 0.5708, 0.5928], ["O", "2i", 0.1077, 0.7311, 0.9504], ["O", "2i", 0.1295, 0.7345, 0.3763], ["O", "2i", 0.1498, 0.864, 0.7088], ["O", "2i", 0.198, 0.0507, 0.4733], ["O", "2i", 0.2477, 0.9022, 0.1385], ["O", "2i", 0.2789, 0.0327, 0.8993], ["O", "2i", 0.3221, 0.2049, 0.2492], ["O", "2i", 0.3688, 0.3298, 0.0142], ["O", "2i", 0.4184, 0.1913, 0.6799], ["O", "2i", 0.4569, 0.336, 0.443], ["O", "2i", 0.4967, 0.4924, 0.7964]], "relaxed_in": "r²SCAN", "starting_structure": "a calculated one from the Materials Project", "slab": {"atoms": 40, "thickness_A": 11.1, "surface_cell": {"a": 5.43, "b": 6.99, "gamma": 70.9}}}, "ground_state": {"method": "r²SCAN", "program": "dft", "energy_above_hull_meV_per_atom": 1, "magnetic_order": "ferromagnetic"}, "notes_on_the_results": {"notes": ["In r²SCAN+U (U = 1 eV on V) the crystal is a metal. Here it's relaxed and cut without the U, which our slabs keep only for closed shells, or for magnets with a clear gap. The slab's d or f electrons may still have settled in other orbitals than the crystal's, which isn't checked directly.", "Another cut of this face gives 1.27 J/m², as the mean of its two sides.", "Another cut of this face gives 1.26 J/m²."]}, "run_times": {"this_property": ["The learned potential PET-OMat, first guess at the structure, which DFT may not use (40 atoms): 10 s on 4 vCPUs (Intel Xeon).", "The learned potential PET-OMat, screening and relaxations of candidate slabs, 5 runs: from 11 s (at most 96 atoms) to 7.6 min (at most 165 atoms, 9 faces) on 16 vCPUs (Intel Xeon), summing to 21 min.", "r²SCAN relaxation in a fixed cell, 2 runs (160 atoms, 12 k-points, spin-polarised, cell with vacuum): 3.1 h (12 steps) and 3.2 h (16 steps) on 32 vCPUs (AMD EPYC).", "r²SCAN relaxation in a fixed cell, 4 runs (spin-polarised, cell with vacuum): from 19 min (40 atoms, 42 k-points, 16 steps) to 8.4 h (120 atoms, 20 k-points, 13 steps) on 16 vCPUs (AMD EPYC), summing to 13 h.", "r²SCAN single point, 6 runs (spin-polarised): from 6.0 min (40 atoms, 560 k-points) to 2.0 h (160 atoms, 24 k-points, cell with vacuum) on 32 vCPUs (AMD EPYC), summing to 5.0 h.", "r²SCAN single point, 4 runs (spin-polarised): from 3.7 min (40 atoms, 80 k-points, cell with vacuum) to 40 min (80 atoms, 40 k-points, cell with vacuum) on 16 vCPUs (AMD EPYC), summing to 72 min.", "Together these used 585 vCPU-hours.", "These runs were for 6 cuts of its faces together."]}}